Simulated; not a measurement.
{"material": "amorphous Hf₅₅Nb₂₅Mg₁₂Al₈ oxide", "family": "amorphous high-κ oxides", "design": {"base": "Hf", "second": "Mg", "second_percent": 12, "third": "Al", "third_percent": 8, "fourth": "Nb", "fourth_percent": 25, "nitrogen": 0}, "nominal_atomic_percent": {"Al": 2.7, "Hf": 18.55, "Mg": 4.05, "Nb": 8.43, "O": 66.27}, "method": "One cell of this glass, which learned potentials quenched from the melt and DFT then relaxed. One cell's values scatter about the glass's. Springs kept the hot anions from pairing. So fast a quench leaves more disorder than a real glass has, and the composition may really crystallise or unmix. VASP then calculated the cells in r²SCAN+rVV10 at one k-point, without spin. A cell counts as relaxed if no force is over 0.15 eV/Å. A learned potential proposes how the ions follow a strain or a field, and directions in which it slides are pinned. That can leave one cell's modulus a fifth too high. The moduli are Voigt's averages, an upper bound. Neighbours are counted within 1.32 times the cation's usual distance to its three nearest anions, and their means are over the cations. The mean bond length averages each kind of bond's median. The formation energy is from the elements' crystals and molecules, whose runs had their own cutoff and k-meshes, with no correction. The electrons' responses are plain r²SCAN's. The spectrum is of independent electrons on a finer mesh, with the empty bands raised by HSE06's shift. Tauc's line is fitted where α is 30,000 to 200,000 per cm, and no gap is given where it ends well below the cells' lowest transitions. The index is at 633 nm, from ε∞ in a finite field, with that spectrum's dispersion.", "check_against_measurements": {"summary": "Against measurements on dense films and bulk glasses of oxides and oxynitrides, this method's mean error, and its root-mean-square error in a change, were: density 1% low and 5% (45 cases); Young's modulus 18% low and 21% (29 cases); index 1% high and 3% (34 cases); dielectric constant κ 3% low and 37% (76 cases); Tauc gap 13% low and 23% (31 cases, and 1 with no value). Over amorphous materials of all sorts, they were 1% high and 2% for 50 bond lengths, and 1% high and 13% for 53 coordination numbers. No formation energy or thermal conductivity was compared.", "properties": {"density": {"bar": "met", "least_change_taken_as_resolved": "12%"}, "Young's modulus": {"bar": "missed, with an error in a change of 21% (23% among films), against a bar of 11% and 64% for predicting no change", "least_change_taken_as_resolved": "26%"}, "refractive index": {"bar": "missed, with an error in a change of 4.1% among films, against a bar of 3.5% and 19% for predicting no change", "least_change_taken_as_resolved": "7%"}, "dielectric constant κ": {"bar": "missed, with an error in a change of 37% (45% among films), against a bar of 15% and 90% for predicting no change", "least_change_taken_as_resolved": "57%"}, "Tauc gap": {"bar": "missed, with an error in a change of 23%, against a bar of 9% and 39% for predicting no change", "least_change_taken_as_resolved": "26%"}, "mean bond length": {"bar": "missed, with an error in a change of 2.7% among films, against a bar of 2% and 22% for predicting no change", "least_change_taken_as_resolved": "4%"}, "mean coordination number": {"bar": "missed, with an error in a change of 13% (15% among films), against a bar of 10% and 69% for predicting no change", "least_change_taken_as_resolved": "17%"}}}, "atoms_in_the_cell": {"Al": 3, "Hf": 18, "Mg": 4, "Nb": 9, "O": 67}, "density_g_per_cm3": 7.036, "youngs_modulus_gpa": 124.952, "mean_coordination": 5.941, "mean_bond_length_angstrom": 2.033, "formation_energy_ev_per_atom": -3.368, "static_dielectric_constant": 18.12, "refractive_index": 2.07, "tauc_gap_ev": 4.644, "bulk_modulus_gpa": 103.874, "shear_modulus_gpa": 48.076, "electronic_dielectric_constant": 4.135, "hse06_gap_between_levels_at_gamma_ev": 4.767, "failures": [], "structure_from_the_learned_potential": {"cubic_cell_side_angstrom": 10.796, "positions_angstrom": {"Al": [[9.634, 6.242, 3.377], [3.847, 6.6, 0.866], [1.0, 6.476, 10.703]], "Hf": [[9.127, 4.711, 0.362], [4.869, 1.405, 1.008], [9.546, 8.255, 0.825], [1.443, 8.129, 3.137], [6.882, 9.81, 1.777], [7.96, 3.033, 3.677], [4.675, 9.075, 9.857], [3.151, 3.016, 6.199], [0.789, 2.176, 9.232], [4.653, 8.204, 3.658], [1.261, 9.091, 8.468], [8.934, 1.476, 0.81], [9.592, 8.486, 5.892], [1.387, 10.423, 0.33], [8.79, 2.748, 7.577], [8.925, 10.402, 8.473], [0.033, 2.832, 4.352], [2.441, 0.631, 3.3]], "Mg": [[6.139, 9.032, 7.112], [2.761, 4.556, 8.969], [2.117, 5.395, 4.483], [6.689, 6.783, 0.96]], "Nb": [[6.805, 6.113, 5.333], [10.036, 10.393, 3.546], [10.326, 5.9, 8.241], [1.962, 3.877, 1.357], [4.672, 4.415, 2.914], [6.427, 4.866, 8.772], [5.279, 0.733, 4.771], [5.834, 1.238, 8.116], [3.623, 7.266, 6.625]], "O": [[4.999, 1.594, 9.763], [10.485, 6.812, 6.651], [3.9, 4.186, 4.664], [3.239, 1.327, 5.161], [10.498, 9.606, 7.347], [10.404, 9.408, 10.041], [9.274, 2.712, 5.654], [0.852, 7.796, 1.052], [0.367, 4.937, 0.858], [10.116, 1.354, 8.043], [5.551, 6.05, 3.962], [7.635, 8.513, 0.351], [7.693, 0.981, 7.459], [8.1, 8.867, 7.299], [0.616, 0.86, 4.387], [3.918, 3.236, 1.458], [9.896, 8.317, 2.834], [1.077, 7.139, 9.004], [4.633, 8.034, 8.056], [6.927, 3.055, 8.493], [2.876, 0.646, 1.176], [9.01, 10.279, 1.724], [9.558, 3.095, 9.94], [0.574, 6.414, 3.732], [9.834, 6.493, 10.111], [7.317, 5.387, 10.36], [7.268, 4.402, 5.137], [8.233, 0.503, 10.078], [4.745, 4.619, 9.196], [8.482, 6.909, 4.756], [5.292, 10.726, 6.505], [3.106, 9.625, 3.805], [9.363, 1.557, 3.113], [0.968, 10.113, 2.339], [4.417, 1.279, 3.063], [9.602, 4.39, 3.645], [5.065, 7.377, 10.641], [0.637, 4.499, 8.515], [1.375, 3.789, 5.373], [2.624, 5.752, 10.722], [3.034, 7.155, 4.708], [8.711, 9.982, 4.724], [2.713, 5.15, 2.557], [6.8, 1.685, 4.721], [2.686, 9.123, 10.073], [0.144, 1.236, 0.335], [3.126, 5.556, 7.107], [6.225, 8.028, 2.442], [2.277, 2.726, 7.922], [6.201, 3.463, 2.867], [2.321, 8.543, 6.904], [2.095, 3.173, 10.431], [8.751, 4.863, 7.906], [0.362, 9.11, 4.712], [6.335, 5.979, 7.203], [8.8, 6.304, 1.748], [4.96, 2.401, 6.912], [3.31, 7.721, 2.123], [1.375, 2.657, 2.66], [5.399, 7.869, 5.627], [5.174, 10.131, 0.759], [5.142, 5.621, 1.539], [6.023, 10.164, 8.796], [1.538, 0.293, 9.135], [5.849, 10.019, 3.78], [8.403, 3.324, 1.557], [6.839, 1.108, 1.569]]}}, "structure_relaxed_by_dft": {"cubic_cell_side_angstrom": 10.774, "positions_angstrom": {"Al": [[9.611, 6.236, 3.372], [3.845, 6.604, 0.842], [0.985, 6.475, 10.687]], "Hf": [[9.103, 4.715, 0.352], [4.86, 1.417, 1.022], [9.518, 8.233, 0.813], [1.455, 8.118, 3.145], [6.88, 9.813, 1.788], [7.921, 3.024, 3.649], [4.697, 9.077, 9.831], [3.159, 3.037, 6.204], [0.796, 2.132, 9.218], [4.653, 8.205, 3.646], [1.249, 9.073, 8.434], [8.943, 1.49, 0.797], [9.577, 8.459, 5.863], [1.416, 10.355, 0.344], [8.778, 2.743, 7.622], [8.875, 10.354, 8.463], [0.007, 2.836, 4.378], [2.422, 0.649, 3.313]], "Mg": [[6.126, 9.009, 7.089], [2.754, 4.521, 8.963], [2.114, 5.386, 4.476], [6.682, 6.783, 0.958]], "Nb": [[6.783, 6.112, 5.321], [10.017, 10.381, 3.535], [10.315, 5.885, 8.206], [1.957, 3.867, 1.362], [4.67, 4.433, 2.906], [6.413, 4.858, 8.763], [5.245, 0.747, 4.781], [5.826, 1.226, 8.093], [3.631, 7.228, 6.615]], "O": [[4.959, 1.545, 9.734], [10.461, 6.765, 6.597], [3.897, 4.181, 4.649], [3.216, 1.34, 5.162], [10.461, 9.585, 7.318], [10.377, 9.378, 9.996], [9.253, 2.729, 5.694], [0.868, 7.833, 1.034], [0.361, 4.947, 0.866], [10.088, 1.321, 8.057], [5.528, 6.046, 3.935], [7.612, 8.514, 0.339], [7.683, 0.984, 7.437], [8.078, 8.805, 7.261], [0.601, 0.863, 4.402], [3.897, 3.243, 1.432], [9.881, 8.288, 2.828], [1.071, 7.095, 8.963], [4.63, 8.027, 8.037], [6.902, 3.037, 8.512], [2.88, 0.637, 1.186], [9.014, 10.259, 1.706], [9.535, 3.068, 9.936], [0.58, 6.398, 3.715], [9.827, 6.495, 10.104], [7.297, 5.396, 10.345], [7.242, 4.401, 5.101], [8.212, 0.52, 10.06], [4.731, 4.608, 9.203], [8.464, 6.898, 4.736], [5.239, 10.7, 6.524], [3.106, 9.619, 3.799], [9.338, 1.553, 3.114], [0.97, 10.102, 2.351], [4.398, 1.308, 3.07], [9.576, 4.386, 3.645], [5.07, 7.375, 10.601], [0.584, 4.425, 8.467], [1.38, 3.78, 5.367], [2.61, 5.749, 10.696], [3.034, 7.141, 4.696], [8.679, 9.95, 4.696], [2.717, 5.148, 2.552], [6.777, 1.682, 4.712], [2.704, 9.091, 10.03], [0.173, 1.207, 0.331], [3.12, 5.502, 7.088], [6.229, 8.018, 2.438], [2.3, 2.701, 7.924], [6.175, 3.435, 2.808], [2.318, 8.493, 6.883], [2.076, 3.179, 10.407], [8.691, 4.881, 7.963], [0.374, 9.096, 4.706], [6.267, 5.944, 7.176], [8.77, 6.292, 1.747], [4.987, 2.405, 6.856], [3.315, 7.717, 2.109], [1.359, 2.655, 2.666], [5.397, 7.858, 5.606], [5.169, 10.123, 0.769], [5.133, 5.618, 1.512], [6.099, 10.122, 8.771], [1.554, 0.263, 9.113], [5.827, 10.017, 3.77], [8.401, 3.331, 1.555], [6.842, 1.123, 1.573]]}}, "run_times": ["melt and quench on the learned potential PET-MAD-S 1.6 (with VASP's single points, to correct its pressure), 6 runs (98 to 104 atoms): 3,915 to 9,745 s each on 4 vCPUs (AMD EPYC, Intel Xeon).", "r²SCAN+rVV10 relaxation in VASP, 6 runs (98 to 104 atoms): 303 to 1,002 s each on 16 vCPUs (AMD EPYC, Intel Xeon).", "r²SCAN response to a field in VASP, 4 runs (98 to 104 atoms): 1,710 to 3,295 s each on 16 vCPUs (AMD EPYC).", "r²SCAN+rVV10 force constants in VASP, 4 runs (98 to 104 atoms): 604 to 1,312 s each on 16 vCPUs (AMD EPYC, Intel Xeon).", "r²SCAN+rVV10 elastic constants in VASP, 6 runs (98 to 104 atoms): 1,040 to 1,584 s each on 16 vCPUs (AMD EPYC, Intel Xeon).", "HSE06 levels in VASP, 4 runs (98 to 104 atoms): 202 to 304 s each on 16 vCPUs (AMD EPYC, Intel Xeon).", "r²SCAN optical spectrum in VASP, 4 runs (98 to 104 atoms): 876 to 1,064 s each on 16 vCPUs (AMD EPYC, Intel Xeon)."]}